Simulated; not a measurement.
{"series": "Ions by the loss of SH from MH3(SH), in the gas", "what_changes": "the central atom, M", "about": "These values are gathered from the members' own records, and the series may have further members that aren't given here. A pair of members is compared in the methods that have both. The methods disagree on it if two put it in opposite orders, each by more than any stated margin, and it's otherwise too close to tell if one is within that margin. Signs are counted likewise. A percentage is null where the mean size is within the margin. Agreement between methods doesn't show that they're right.", "quantities": [{"quantity": "the threshold at 0 K of dissociative attachment, with the electron on what is lost, in eV", "methods_and_checks": ["A threshold is the least energy that an electron has to bring for the parts at rest, with no barrier or resonance calculated, and a negative one means that the step gives out energy. Single points in PySCF, in a triple-zeta basis with diffuse functions (quadruple zeta for CCSD(T)), on ωB97X-D3(BJ) structures, with a shared spin–orbit shift and, unless the value is vertical, zero-point energy. A member may never have been made. Each ion has the lowest form that any start reached. Other isomers weren't searched for, and may lie lower. Thresholds of attachment aren't checked against measurements."], "members": [{"member": "e⁻ + TiH3(SH) → TiH3 + SH⁻", "ωB97M-V": 0.83, "PBE0-D3(BJ)": 1.01, "r²SCAN-D4": 1.24, "B2GP-PLYP-D3(BJ)": 1.14, "CCSD(T)": 1.12}, {"member": "e⁻ + ZrH3(SH) → ZrH3 + SH⁻", "ωB97M-V": 1.73, "PBE0-D3(BJ)": 1.8, "r²SCAN-D4": 1.8, "B2GP-PLYP-D3(BJ)": 1.89, "CCSD(T)": 1.81}, {"member": "e⁻ + HfH3(SH) → HfH3 + SH⁻", "ωB97M-V": 2.07, "PBE0-D3(BJ)": 2.09, "r²SCAN-D4": 2.08, "B2GP-PLYP-D3(BJ)": 2.2, "CCSD(T)": 2.09}, {"member": "e⁻ + SiH3(SH) → SiH3 + SH⁻", "ωB97M-V": 1.5, "PBE0-D3(BJ)": 1.45, "r²SCAN-D4": 1.35, "B2GP-PLYP-D3(BJ)": 1.48, "CCSD(T)": 1.44}, {"member": "e⁻ + GeH3(SH) → GeH3 + SH⁻", "ωB97M-V": 1.01, "PBE0-D3(BJ)": 1.08, "r²SCAN-D4": 0.99, "B2GP-PLYP-D3(BJ)": 1.1, "CCSD(T)": 1.04}, {"member": "e⁻ + SnH3(SH) → SnH3 + SH⁻", "ωB97M-V": 0.83, "PBE0-D3(BJ)": 0.88, "r²SCAN-D4": 0.79, "B2GP-PLYP-D3(BJ)": 0.91, "CCSD(T)": 0.84}], "agreement": {"margin": 0.05, "all methods": {"on_each_member's_sign": {"agree": 6, "disagree": 0}, "on_each_pair's_order": {"agree": 13, "disagree": 1, "too_close_to_tell": 1}}, "PBE0-D3(BJ) against ωB97M-V": {"on_each_member's_sign": {"agree": 6, "disagree": 0}, "on_each_pair's_order": {"agree": 14, "disagree": 0, "too_close_to_tell": 1}, "mean_difference": 0.0567, "mean_absolute_difference_as_percent_of_the_mean_size": 5.5, "mean_absolute_difference_in_changes_between_members_as_percent_of_their_mean_size": 14.1}, "r²SCAN-D4 against ωB97M-V": {"on_each_member's_sign": {"agree": 6, "disagree": 0}, "on_each_pair's_order": {"agree": 13, "disagree": 1, "too_close_to_tell": 1}, "mean_difference": 0.0467, "mean_absolute_difference_as_percent_of_the_mean_size": 8.8, "mean_absolute_difference_in_changes_between_members_as_percent_of_their_mean_size": 33.7}, "B2GP-PLYP-D3(BJ) against ωB97M-V": {"on_each_member's_sign": {"agree": 6, "disagree": 0}, "on_each_pair's_order": {"agree": 13, "disagree": 0, "too_close_to_tell": 2}, "mean_difference": 0.125, "mean_absolute_difference_as_percent_of_the_mean_size": 9.9, "mean_absolute_difference_in_changes_between_members_as_percent_of_their_mean_size": 20.6}, "CCSD(T) against ωB97M-V": {"on_each_member's_sign": {"agree": 6, "disagree": 0}, "on_each_pair's_order": {"agree": 13, "disagree": 1, "too_close_to_tell": 1}, "mean_difference": 0.0617, "mean_absolute_difference_as_percent_of_the_mean_size": 6.1, "mean_absolute_difference_in_changes_between_members_as_percent_of_their_mean_size": 21.0}}}, {"quantity": "the threshold at 0 K of dissociative ionisation, in eV", "methods_and_checks": ["A threshold is the least energy that an electron has to bring for the parts at rest, with no barrier or resonance calculated, and a negative one means that the step gives out energy. Single points in PySCF, in a triple-zeta basis with diffuse functions (quadruple zeta for CCSD(T)), on ωB97X-D3(BJ) structures, with a shared spin–orbit shift and, unless the value is vertical, zero-point energy. A member may never have been made. Each ion has the lowest form that any start reached. Other isomers weren't searched for, and may lie lower. The check that follows covers only the members that are marked as within it. On 16 measured thresholds of dissociative ionisation (of halomethanes, three hydrides and three carbonyls), ωB97M-V is off by a mean of 0.25 eV (2.1%), which passes the limit of 3% that was set beforehand, as do its trends."], "members": [{"member": "e⁻ + TiH3(SH) → TiH3⁺ (rearranged) + SH + 2 e⁻", "note": "TiH3⁺ has 1 new H–H contact at a bonding distance (0.77 Å). So this value isn't comparable with an intact ion's. ωB97M-V is 0.44 eV from CCSD(T) for this value, so the main value is unsure. CCSD(T) is unsure, since its triples move it by 0.68 eV for this value.", "ωB97M-V": 10.17, "PBE0-D3(BJ)": 10.24, "r²SCAN-D4": 10.65, "B2GP-PLYP-D3(BJ)": 10.33, "CCSD(T)": 10.6}, {"member": "e⁻ + ZrH3(SH) → ZrH3⁺ + SH + 2 e⁻", "ωB97M-V": 11.41, "PBE0-D3(BJ)": 11.45, "r²SCAN-D4": 11.52, "B2GP-PLYP-D3(BJ)": 11.51, "CCSD(T)": 11.48}, {"member": "e⁻ + HfH3(SH) → HfH3⁺ + SH + 2 e⁻", "ωB97M-V": 11.64, "PBE0-D3(BJ)": 11.63, "r²SCAN-D4": 11.74, "B2GP-PLYP-D3(BJ)": 11.69, "CCSD(T)": 11.65}, {"member": "e⁻ + SiH3(SH) → SiH3⁺ + SH + 2 e⁻", "ωB97M-V": 11.74, "PBE0-D3(BJ)": 11.87, "r²SCAN-D4": 11.9, "B2GP-PLYP-D3(BJ)": 11.67, "CCSD(T)": 11.79}, {"member": "e⁻ + GeH3(SH) → GeH3⁺ + SH + 2 e⁻", "ωB97M-V": 11.18, "PBE0-D3(BJ)": 11.28, "r²SCAN-D4": 11.35, "B2GP-PLYP-D3(BJ)": 11.18, "CCSD(T)": 11.26}, {"member": "e⁻ + SnH3(SH) → SnH3⁺ + SH + 2 e⁻", "ωB97M-V": 10.66, "PBE0-D3(BJ)": 10.7, "r²SCAN-D4": 10.74, "B2GP-PLYP-D3(BJ)": 10.65, "CCSD(T)": 10.71}], "agreement": {"margin": 0.05, "all methods": {"on_each_member's_sign": {"agree": 6, "disagree": 0}, "on_each_pair's_order": {"agree": 14, "disagree": 0, "too_close_to_tell": 1}}, "PBE0-D3(BJ) against ωB97M-V": {"on_each_member's_sign": {"agree": 6, "disagree": 0}, "on_each_pair's_order": {"agree": 15, "disagree": 0}, "mean_difference": 0.0617, "mean_absolute_difference_as_percent_of_the_mean_size": 0.6, "mean_absolute_difference_in_changes_between_members_as_percent_of_their_mean_size": 8.3}, "r²SCAN-D4 against ωB97M-V": {"on_each_member's_sign": {"agree": 6, "disagree": 0}, "on_each_pair's_order": {"agree": 15, "disagree": 0}, "mean_difference": 0.183, "mean_absolute_difference_as_percent_of_the_mean_size": 1.6, "mean_absolute_difference_in_changes_between_members_as_percent_of_their_mean_size": 20.5}, "B2GP-PLYP-D3(BJ) against ωB97M-V": {"on_each_member's_sign": {"agree": 6, "disagree": 0}, "on_each_pair's_order": {"agree": 14, "disagree": 0, "too_close_to_tell": 1}, "mean_difference": 0.0383, "mean_absolute_difference_as_percent_of_the_mean_size": 0.6, "mean_absolute_difference_in_changes_between_members_as_percent_of_their_mean_size": 13.9}, "CCSD(T) against ωB97M-V": {"on_each_member's_sign": {"agree": 6, "disagree": 0}, "on_each_pair's_order": {"agree": 15, "disagree": 0}, "mean_difference": 0.115, "mean_absolute_difference_as_percent_of_the_mean_size": 1.0, "mean_absolute_difference_in_changes_between_members_as_percent_of_their_mean_size": 20.1}}}, {"quantity": "the threshold at 0 K of dissociative attachment, with the electron on what remains, in eV", "methods_and_checks": ["A threshold is the least energy that an electron has to bring for the parts at rest, with no barrier or resonance calculated, and a negative one means that the step gives out energy. Single points in PySCF, in a triple-zeta basis with diffuse functions (quadruple zeta for CCSD(T)), on ωB97X-D3(BJ) structures, with a shared spin–orbit shift and, unless the value is vertical, zero-point energy. A member may never have been made. Each ion has the lowest form that any start reached. Other isomers weren't searched for, and may lie lower. Thresholds of attachment aren't checked against measurements."], "members": [{"member": "e⁻ + TiH3(SH) → TiH3⁻ + SH", "note": "ωB97M-V is 0.36 eV from CCSD(T) for this value, so the main value is unsure.", "ωB97M-V": 1.89, "PBE0-D3(BJ)": 2.02, "r²SCAN-D4": 2.31, "B2GP-PLYP-D3(BJ)": 2.23, "CCSD(T)": 2.26}, {"member": "e⁻ + ZrH3(SH) → ZrH3⁻ + SH", "note": "The singlet of ZrH3⁻ lies too close to its triplet to be sure of its spin.", "ωB97M-V": 3.28, "PBE0-D3(BJ)": 3.21, "r²SCAN-D4": 3.18, "B2GP-PLYP-D3(BJ)": 3.45, "CCSD(T)": 3.34}, {"member": "e⁻ + HfH3(SH) → HfH3⁻ + SH", "note": "The triplet of HfH3⁻ lies too close to its singlet to be sure of its spin. In the reference determinant of CCSD(T), HfH3⁻ is a mixture of spins (⟨S²⟩ is 0.38, against 0.00 for a pure singlet), which makes CCSD(T) less sure.", "ωB97M-V": 3.89, "PBE0-D3(BJ)": 3.77, "r²SCAN-D4": 3.68, "B2GP-PLYP-D3(BJ)": 3.88, "CCSD(T)": 3.7}, {"member": "e⁻ + SiH3(SH) → SiH3⁻ + SH", "ωB97M-V": 2.32, "PBE0-D3(BJ)": 2.33, "r²SCAN-D4": 2.29, "B2GP-PLYP-D3(BJ)": 2.41, "CCSD(T)": 2.32}, {"member": "e⁻ + GeH3(SH) → GeH3⁻ + SH", "ωB97M-V": 1.65, "PBE0-D3(BJ)": 1.7, "r²SCAN-D4": 1.61, "B2GP-PLYP-D3(BJ)": 1.75, "CCSD(T)": 1.68}, {"member": "e⁻ + SnH3(SH) → SnH3⁻ + SH", "ωB97M-V": 1.24, "PBE0-D3(BJ)": 1.24, "r²SCAN-D4": 1.15, "B2GP-PLYP-D3(BJ)": 1.26, "CCSD(T)": 1.2}], "agreement": {"margin": 0.05, "all methods": {"on_each_member's_sign": {"agree": 6, "disagree": 0}, "on_each_pair's_order": {"agree": 14, "disagree": 0, "too_close_to_tell": 1}}, "PBE0-D3(BJ) against ωB97M-V": {"on_each_member's_sign": {"agree": 6, "disagree": 0}, "on_each_pair's_order": {"agree": 15, "disagree": 0}, "mean_difference": 0.0, "mean_absolute_difference_as_percent_of_the_mean_size": 2.7, "mean_absolute_difference_in_changes_between_members_as_percent_of_their_mean_size": 8.7}, "r²SCAN-D4 against ωB97M-V": {"on_each_member's_sign": {"agree": 6, "disagree": 0}, "on_each_pair's_order": {"agree": 14, "disagree": 0, "too_close_to_tell": 1}, "mean_difference": -0.00833, "mean_absolute_difference_as_percent_of_the_mean_size": 6.2, "mean_absolute_difference_in_changes_between_members_as_percent_of_their_mean_size": 18.4}, "B2GP-PLYP-D3(BJ) against ωB97M-V": {"on_each_member's_sign": {"agree": 6, "disagree": 0}, "on_each_pair's_order": {"agree": 15, "disagree": 0}, "mean_difference": 0.118, "mean_absolute_difference_as_percent_of_the_mean_size": 5.1, "mean_absolute_difference_in_changes_between_members_as_percent_of_their_mean_size": 11.9}, "CCSD(T) against ωB97M-V": {"on_each_member's_sign": {"agree": 6, "disagree": 0}, "on_each_pair's_order": {"agree": 15, "disagree": 0}, "mean_difference": 0.0383, "mean_absolute_difference_as_percent_of_the_mean_size": 4.8, "mean_absolute_difference_in_changes_between_members_as_percent_of_their_mean_size": 16.9}}}]}